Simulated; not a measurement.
{"formula": "Al2CrF9", "space_group": "P-3m1", "property": "infrared spectrum", "method": {"name": "r²SCAN+U (U = 1 eV on Cr), from the harmonic vibrations at Γ and the Born charges, with those charges from Berry phases, and with the electronic permittivity in HSE06", "program": "dft", "known_error": "In our tests of r²SCAN on 200 measured infrared and Raman lines of 41 crystals, half of the frequencies were within 1.6% and nine in ten within 7%, soft ones worst, but no intensity was compared with a measurement; none of those tests was on a magnet."}, "notes": ["In our tests HSE06's electronic permittivity was 5% below the measured one in MnO, and 7 to 25% below PBEsol+U's in four oxides.", "By symmetry, the optical modes are 3A1g + 4Eg, seen in Raman spectra alone; 5A2u + 7Eu, seen in infrared spectra alone; and 2A1u + A2g, seen in neither.", "Only a few kinds of bond are examined in naming a mode's motion, so it may also stretch others.", "The magnetic order has less symmetry than the atoms, and the modes are averaged over its domains, so any splitting that it causes is left out.", "The lines are at their harmonic, transverse frequencies. Stability away from Γ wasn't calculated. Intensities are areas, averaged over directions and for a mole of the formula as it's written. A relative one has the largest as 100, and is null where symmetry forbids the line. Brackets give the direction of the field that is absorbed. Only the main shares of the kinetic energy are given.", "The remaining notes are on the crystal's structure and ground state.", "In our tests on five chlorides and bromides, the gap in r²SCAN with a U was up to 1.5 eV too narrow. We have tested no fluoride, whose gap may be several eV too narrow.", "r²SCAN+U can choose the wrong magnetic order, or give one to a crystal that really has none."], "values": {"infrared_active_lines": 12, "strongest_line_cm-1": 631, "its_intensity_km_per_mol": 2107, "total_intensity_km_per_mol": 4928, "highest_polar_longitudinal_frequency_cm-1": 792, "lines": [{"frequency_cm-1": 85, "symmetry": "A2g", "relative_intensity": null, "raman_active": false, "kinetic_energy": "F 100%"}, {"frequency_cm-1": 90, "symmetry": "Eu (⊥ c)", "relative_intensity": 0, "raman_active": false, "kinetic_energy": "F 98%"}, {"frequency_cm-1": 92, "symmetry": "A1u", "relative_intensity": null, "raman_active": false, "kinetic_energy": "F 100%"}, {"frequency_cm-1": 98, "symmetry": "Eg", "relative_intensity": null, "raman_active": true, "kinetic_energy": "F 99%"}, {"frequency_cm-1": 216, "symmetry": "Eu (⊥ c)", "relative_intensity": 0, "raman_active": false, "kinetic_energy": "F 100%"}, {"frequency_cm-1": 219, "symmetry": "A1u", "relative_intensity": null, "raman_active": false, "kinetic_energy": "F 100%"}, {"frequency_cm-1": 285, "symmetry": "Eg", "relative_intensity": null, "raman_active": true, "kinetic_energy": "F 99%"}, {"frequency_cm-1": 291, "symmetry": "A1g", "relative_intensity": null, "raman_active": true, "kinetic_energy": "F 94%"}, {"frequency_cm-1": 297, "symmetry": "Eu (⊥ c)", "relative_intensity": 36, "raman_active": false, "kinetic_energy": "F 57%, Cr 34%"}, {"frequency_cm-1": 303, "symmetry": "A2u (∥ c)", "relative_intensity": 22, "raman_active": false, "kinetic_energy": "F 58%, Cr 31%"}, {"frequency_cm-1": 321, "symmetry": "A2u (∥ c)", "relative_intensity": 0, "raman_active": false, "kinetic_energy": "F 91%"}, {"frequency_cm-1": 325, "symmetry": "Eu (⊥ c)", "relative_intensity": 1, "raman_active": false, "kinetic_energy": "F 97%"}, {"frequency_cm-1": 400, "symmetry": "Eu (⊥ c)", "relative_intensity": 17, "raman_active": false, "kinetic_energy": "F 41%, Al 40%, Cr 20%"}, {"frequency_cm-1": 439, "symmetry": "A2u (∥ c)", "relative_intensity": 4, "raman_active": false, "kinetic_energy": "Al 41%, Cr 34%, F 25%"}, {"frequency_cm-1": 466, "symmetry": "Eg", "relative_intensity": null, "raman_active": true, "kinetic_energy": "Al 70%, F 30%"}, {"frequency_cm-1": 486, "symmetry": "A1g", "relative_intensity": null, "raman_active": true, "kinetic_energy": "Al 74%, F 26%"}, {"frequency_cm-1": 527, "symmetry": "Eu (⊥ c)", "relative_intensity": 2, "raman_active": false, "kinetic_energy": "F 67%, Cr 22%", "motion": "stretches Al–F and Cr–F"}, {"frequency_cm-1": 593, "symmetry": "Eg", "relative_intensity": null, "raman_active": true, "kinetic_energy": "F 72%, Al 28%", "motion": "stretches Al–F"}, {"frequency_cm-1": 628, "symmetry": "A2u (∥ c)", "relative_intensity": 52, "raman_active": false, "kinetic_energy": "F 78%, Al 17%", "motion": "stretches Al–F"}, {"frequency_cm-1": 631, "symmetry": "Eu (⊥ c)", "relative_intensity": 100, "raman_active": false, "kinetic_energy": "F 78%, Al 18%", "motion": "stretches Al–F"}, {"frequency_cm-1": 731, "symmetry": "A2u (∥ c)", "relative_intensity": 0, "raman_active": false, "kinetic_energy": "F 86%", "motion": "stretches Al–F"}, {"frequency_cm-1": 757, "symmetry": "A1g", "relative_intensity": null, "raman_active": true, "kinetic_energy": "F 80%, Al 20%", "motion": "stretches Al–F"}]}, "structure": {"cell": {"a": 5.18, "c": 6.367}, "sites": [["Al", "2d", "1/3", "2/3", 0.3407], ["Cr", "1a", 0, 0, 0], ["F", "3f", 0.5, 0, 0.5], ["F", "6i", 0.1711, 0.8289, 0.1753]], "relaxed_in": "r²SCAN+U (U = 1 eV on Cr)", "starting_structure": "a calculated one, made by putting other elements into a structure from the Materials Project or the Crystallography Open Database and relaxing it with the learned potential PET-OMat"}, "ground_state": {"method": "r²SCAN+U", "program": "dft", "energy_above_hull_meV_per_atom": 25, "magnetic_order": "antiferromagnetic"}, "notes_on_the_results": {"notes": ["The Born charges, as means over directions and each element's atoms, are 3.23 for Al, 3.14 for Cr and −1.07 for F. A line's dipole needn't follow from the mean Born charges, since their principal values run from −2.06 to −0.60 for F."]}, "run_times": {"this_property": ["r²SCAN+U finite-difference Γ-point phonons with their ground state (24 atoms, 36 k-points, spin-polarised): 4.0 min on 16 vCPUs (Intel Xeon).", "r²SCAN+U single point with Berry-phase polarisation, 22 runs (24 atoms, 60 k-points, spin-polarised): 11 to 32 s each on 16 vCPUs, summing to 7.5 min.", "HSE06 single point (24 atoms, 12 k-points, spin-polarised): 24 s on 16 vCPUs (Intel Xeon).", "HSE06 DFPT permittivity and Born charges with their ground state (24 atoms, 12 k-points, further k-points of its own for the field's response, spin-polarised): 73 s on 32 vCPUs (AMD EPYC).", "Together these used 3.8 vCPU-hours."]}}